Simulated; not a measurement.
{"series": "A molecule parts over two of the surface's atoms (the etchant: HX; the proton's relay: none; the surface: bare amorphous InGaZnO₄; the earlier steps: 1 × HX on one O; the atoms to which its halves are drawn: In and OH)", "what_changes": "the halogen X", "about": "These values are gathered from the members' own records, and the series may have further members that aren't given here. A pair of members is compared in the methods that have both. The methods disagree on it if two put it in opposite orders, each by more than any stated margin, and it's otherwise too close to tell if one is within that margin. Signs are counted likewise. A percentage is null where the mean size is within the margin. Agreement between methods doesn't show that they're right.", "quantities": [{"quantity": "the adsorption energy, in eV", "methods_and_checks": ["Plane-wave PAW DFT on slabs in the DFT code, with no zero-point terms. A learned potential proposed the structures, r²SCAN+rVV10 converged them, and any other method is a single point on those. This sort of step hasn't been checked against measurements. Where 17 saddles from the same search were set against experiments, mostly for small molecules on silicon and metals, r²SCAN+rVV10's energy from the gas was off by 0.38 eV on average (70% of their mean size), and too low in 16. RPBE has no dispersion term, so can put a state that dispersion binds, as it does a large adsorbed molecule, far too high. The methods' agreement is therefore also counted without it."], "members": [{"member": "F", "note": "Its own record lists a doubt. It's at O82, which its earlier steps chose, so other members may be at other sites of the glass.", "r²SCAN+rVV10": -1.36, "HSE06-D3(BJ)": -1.28, "rev-vdW-DF2": -1.21, "RPBE": -0.96, "ωB97M-V": -1.27}, {"member": "Cl", "note": "Its own record lists a doubt. It counts from a form of the surface 0.37 eV below the prepared one. It's at O82, which its earlier steps chose, so other members may be at other sites of the glass.", "r²SCAN+rVV10": -0.69, "HSE06-D3(BJ)": -0.63, "rev-vdW-DF2": -0.59, "RPBE": -0.17, "ωB97M-V": -0.58}, {"member": "Br", "note": "Its own record lists a doubt. It counts from a form of the surface 0.36 eV below the prepared one. It's at O82, which its earlier steps chose, so other members may be at other sites of the glass.", "r²SCAN+rVV10": -0.72, "HSE06-D3(BJ)": -0.69, "rev-vdW-DF2": -0.61, "RPBE": -0.16, "ωB97M-V": -0.55}], "agreement": {"margin": 0.03, "all methods but RPBE": {"on_each_member's_sign": {"agree": 3, "disagree": 0}, "on_each_pair's_order": {"agree": 2, "disagree": 0, "too_close_to_tell": 1}}, "all methods": {"on_each_member's_sign": {"agree": 3, "disagree": 0}, "on_each_pair's_order": {"agree": 2, "disagree": 0, "too_close_to_tell": 1}}, "HSE06-D3(BJ) against r²SCAN+rVV10": {"on_each_member's_sign": {"agree": 3, "disagree": 0}, "on_each_pair's_order": {"agree": 2, "disagree": 0, "too_close_to_tell": 1}, "mean_difference": 0.0567, "mean_absolute_difference_as_percent_of_the_mean_size": 6.1, "mean_absolute_difference_in_changes_between_members_as_percent_of_their_mean_size": 7.5}, "rev-vdW-DF2 against r²SCAN+rVV10": {"on_each_member's_sign": {"agree": 3, "disagree": 0}, "on_each_pair's_order": {"agree": 2, "disagree": 0, "too_close_to_tell": 1}, "mean_difference": 0.12, "mean_absolute_difference_as_percent_of_the_mean_size": 13.0, "mean_absolute_difference_in_changes_between_members_as_percent_of_their_mean_size": 7.5}, "ωB97M-V against r²SCAN+rVV10": {"on_each_member's_sign": {"agree": 3, "disagree": 0}, "on_each_pair's_order": {"agree": 2, "disagree": 0, "too_close_to_tell": 1}, "mean_difference": 0.123, "mean_absolute_difference_as_percent_of_the_mean_size": 13.4, "mean_absolute_difference_in_changes_between_members_as_percent_of_their_mean_size": 11.9}, "RPBE against r²SCAN+rVV10": {"on_each_member's_sign": {"agree": 3, "disagree": 0}, "on_each_pair's_order": {"agree": 2, "disagree": 0, "too_close_to_tell": 1}, "mean_difference": 0.493, "mean_absolute_difference_as_percent_of_the_mean_size": 53.4, "mean_absolute_difference_in_changes_between_members_as_percent_of_their_mean_size": 23.9}}}, {"quantity": "the reaction energy, in eV", "methods_and_checks": ["Plane-wave PAW DFT on slabs in the DFT code, with no zero-point terms. A learned potential proposed the structures, r²SCAN+rVV10 converged them, and any other method is a single point on those. This sort of step hasn't been checked against measurements. Where 17 saddles from the same search were set against experiments, mostly for small molecules on silicon and metals, r²SCAN+rVV10's energy from the gas was off by 0.38 eV on average (70% of their mean size), and too low in 16. RPBE has no dispersion term, so can put a state that dispersion binds, as it does a large adsorbed molecule, far too high. The methods' agreement is therefore also counted without it."], "members": [{"member": "F", "note": "Its own record lists a doubt. It's at O82, which its earlier steps chose, so other members may be at other sites of the glass.", "r²SCAN+rVV10": -0.04, "HSE06-D3(BJ)": 0.01, "rev-vdW-DF2": -0.02, "RPBE": -0.13, "ωB97M-V": -0.01}, {"member": "Cl", "note": "Its own record lists a doubt. It counts from a form of the surface 0.37 eV below the prepared one. It's at O82, which its earlier steps chose, so other members may be at other sites of the glass.", "r²SCAN+rVV10": -0.18, "HSE06-D3(BJ)": -0.28, "rev-vdW-DF2": -0.18, "RPBE": -0.25, "ωB97M-V": -0.17}, {"member": "Br", "note": "Its own record lists a doubt. It counts from a form of the surface 0.36 eV below the prepared one. It's at O82, which its earlier steps chose, so other members may be at other sites of the glass.", "r²SCAN+rVV10": -0.31, "HSE06-D3(BJ)": -0.46, "rev-vdW-DF2": -0.32, "RPBE": -0.37, "ωB97M-V": -0.3}], "agreement": {"margin": 0.03, "all methods but RPBE": {"on_each_member's_sign": {"agree": 2, "disagree": 0, "too_close_to_tell": 1}, "on_each_pair's_order": {"agree": 3, "disagree": 0}}, "all methods": {"on_each_member's_sign": {"agree": 2, "disagree": 0, "too_close_to_tell": 1}, "on_each_pair's_order": {"agree": 3, "disagree": 0}}, "HSE06-D3(BJ) against r²SCAN+rVV10": {"on_each_member's_sign": {"agree": 2, "disagree": 0, "too_close_to_tell": 1}, "on_each_pair's_order": {"agree": 3, "disagree": 0}, "mean_difference": -0.0667, "mean_absolute_difference_as_percent_of_the_mean_size": 56.6, "mean_absolute_difference_in_changes_between_members_as_percent_of_their_mean_size": 74.1}, "rev-vdW-DF2 against r²SCAN+rVV10": {"on_each_member's_sign": {"agree": 2, "disagree": 0, "too_close_to_tell": 1}, "on_each_pair's_order": {"agree": 3, "disagree": 0}, "mean_difference": 0.00333, "mean_absolute_difference_as_percent_of_the_mean_size": 5.7, "mean_absolute_difference_in_changes_between_members_as_percent_of_their_mean_size": 11.1}, "ωB97M-V against r²SCAN+rVV10": {"on_each_member's_sign": {"agree": 2, "disagree": 0, "too_close_to_tell": 1}, "on_each_pair's_order": {"agree": 3, "disagree": 0}, "mean_difference": 0.0167, "mean_absolute_difference_as_percent_of_the_mean_size": 9.4, "mean_absolute_difference_in_changes_between_members_as_percent_of_their_mean_size": 7.4}, "RPBE against r²SCAN+rVV10": {"on_each_member's_sign": {"agree": 3, "disagree": 0}, "on_each_pair's_order": {"agree": 3, "disagree": 0}, "mean_difference": -0.0733, "mean_absolute_difference_as_percent_of_the_mean_size": 41.5, "mean_absolute_difference_in_changes_between_members_as_percent_of_their_mean_size": 11.1}}}]}